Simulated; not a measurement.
{"series": "Ni(tmeda)Cl2* + AlH(CH3)2* → Ni(tmeda)Cl* + AlH(CH3)2Cl* (tmeda is tetramethylethylenediamine, C6H16N2), on the clean faces of conductors", "what_changes": "the face", "about": "These values are gathered from the members' own records, and the series may have further members that aren't given here. A pair of members is compared in the methods that have both. The methods disagree on it if two put it in opposite orders, each by more than any stated margin, and it's otherwise too close to tell if one is within that margin. Signs are counted likewise. A percentage is null where the mean size is within the margin. Agreement between methods doesn't show that they're right.", "quantities": [{"quantity": "the reaction's energy, in eV", "methods_and_checks": ["Plane-wave PAW DFT. rev-vdW-DF2 made the structures and vibrations, from starts that learned potentials proposed, and r²SCAN+rVV10, optB88-vdW and RPBE are single points on those structures. optB88-vdW is close kin to rev-vdW-DF2, so their agreement shows little, and RPBE has no dispersion, so it binds large fragments too weakly. A star marks what is adsorbed. Each fragment is alone in its cell on a clean face, where a film that grows is crowded and rough. Energies are electronic, with no zero-point energy unless they say so. Against 9 binding energies of H, O and small molecules on Ru, Rh and Ir, derived from measurements, the mean absolute error was 0.33 eV (29% of the mean size) in rev-vdW-DF2, 0.49 (43%) in r²SCAN+rVV10, 0.33 (29%) in optB88-vdW and 0.29 (25%) in RPBE. In rev-vdW-DF2, all of them were too strong. RPBE's error is mostly that of NH₃ and two alkanes, which it binds too weakly or not at all. In rev-vdW-DF2, 7 differences between them of over 0.2 eV (0.61 on average) were 25% off, and 100% had the right sign. So rev-vdW-DF2 missed our pass mark (0.2 eV and 25%, with differences under 50% off and 85% right in sign). Trends between faces are barely tested. No measured case had a halogen, a precursor or a large ligand, or was on Mo or a compound. In all 26 whole reactions that were checked against tabulated enthalpies (of metal halides, carbonyls and RuO₄), all four methods put the way from the gaseous precursor to the film too far uphill, by a mean 1.6 to 1.9 eV a molecule (47% to 57% of the mean size). Their spread doesn't show this error, and how it's shared among the steps is unknown."], "members": [{"member": "NiAl(100)", "rev-vdW-DF2": -0.16, "r²SCAN+rVV10": -0.03, "optB88-vdW": -0.18, "RPBE": -0.17}, {"member": "NiAl(110)", "note": "Ni(tmeda)Cl2* is taken as it lands from the gas, with no full bond from its Ni to the slab. A form with one may be much lower, and may be the one in which it lands on another face.", "rev-vdW-DF2": -0.55, "r²SCAN+rVV10": 0.0, "optB88-vdW": -0.67, "RPBE": -0.43}, {"member": "Ni₂Al₃(10-11)", "rev-vdW-DF2": -0.45, "r²SCAN+rVV10": -0.52, "optB88-vdW": -0.45, "RPBE": -0.59}]}, {"quantity": "the barrier, as the rise from the reactants to the highest of them, the top and the products, in eV"}]}